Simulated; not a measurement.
{"step": "Ti(CH3)(Cp)* → Ti(Cp)* + CH3*", "abbreviations": {"Cp": "cyclopentadienyl, C5H5"}, "face": "Al₃Ti(110)", "about": "Part of a network of reactions for the thermal atomic layer deposition of Al3Ti on itself. The slab was cut from the crystal at rev-vdW-DF2's lattice (a = 3.833, c = 8.610 Å), and is 8.1 Å thick, with its lowest 57% of atoms held and Al outermost. In rev-vdW-DF2 it had the lowest surface energy of 23 endings of 9 low-index faces that aren't polar, each in its smallest cell, at chemical potentials midway between those of the film's equilibria with its two neighbouring solids. In rev-vdW-DF2's tests of this slab with Cl, CO and an adatom, a finer k-mesh than the energies' moved an energy of adsorption by up to 0.03 eV (1.9%), a wider cell (where the site was the same) by 0.007 eV (0.5%), and more held layers by 0.07 eV (4.5%), where the percentages are of those energies' mean size.", "method": "Plane-wave PAW DFT in our DFT code. rev-vdW-DF2 made the structures and vibrations, from starts that learned potentials proposed, and r²SCAN+rVV10, optB88-vdW and RPBE are single points on those structures. optB88-vdW is close kin to rev-vdW-DF2, so their agreement shows little, and RPBE has no dispersion, so it binds large fragments too weakly. A star marks what is adsorbed. Each fragment is alone in its cell on a clean face, where a film that grows is crowded and rough. Energies are electronic, with no zero-point energy unless they say so. The slab is Al66Ti18, with its lowest 48 atoms held, in a cell of 1.40 nm² by 25 Å, with a dipole correction. Its k-mesh is 2×2 shifted for structures and 3×3 shifted for energies, which are extrapolated from a Gaussian smearing of 0.2 eV. Each energy had a search for lower electronic states. rev-vdW-DF2's also tested for a magnet, and the other methods have spin only where it found one. Wavenumbers are with the slab held still, so by the reduced mass the stretch of a bond to one of its atoms is too low, by up to about half where that atom is much the lighter. Reactants and products are each at their lowest found, and apart, from runs that aren't among those timed here. Atoms count as bonded within 1.22 times the sum of their covalent radii plus 0.1 Å, and hollows of different stacking aren't told apart.", "search": "The learned potential PET-MAD began 18 scans and 40 guesses with the bonds half made, and refined the lowest, which it also tried at 24 other places. Another learned potential climbed from 32 copies of the lowest tops. DFT tried 4 of the lowest paths, and a lower one may exist. Moves between sites and conformers are taken to be faster than the step. One calculator jumped between all these structures, which is the likely cause of any warning on its trajectory's energy.", "known_errors": ["Against 15 barriers of small molecules on Ru, Rh, Ir and NiAl, derived from measurements (three are those of functionals that match molecular beams, one of them RPBE), the mean absolute error was 0.41 eV (46% of the mean size) in rev-vdW-DF2, 0.50 (55%) in r²SCAN+rVV10, 0.35 (39%) in optB88-vdW and 0.16 (18%) in RPBE. On average rev-vdW-DF2 put the 7 from the gas 0.56 eV (77%) too low, the 5 splittings on the surface 0.29 eV (31%) too low and the 3 recombinations 0.28 eV (22%) too high. In rev-vdW-DF2, 29 differences between them of over 0.2 eV (0.87 on average) were 58% off, and 86% had the right sign. So rev-vdW-DF2 missed our pass mark (0.2 eV and 25%, with differences under 50% off and 85% right in sign). RPBE met it. Trends between faces are barely tested. No measured case had a halogen, a precursor or a large ligand, or was on Mo or a silicide.", "In all 26 whole reactions that were checked against tabulated enthalpies (of metal halides, carbonyls and RuO₄), all four methods put the way from the gaseous precursor to the film too far uphill, by a mean 1.6 to 1.9 eV a molecule (47% to 57% of the mean size). Their spread doesn't show this error, and how it's shared among the steps is unknown.", "A random 162 steps were searched again on PET-MAD alone, about three times as hard and from another seed. In rev-vdW-DF2 its top was over 0.1 eV lower (about 14% of a typical barrier) in 24, and that much higher in 11. Only 10 of the lower ones were converged saddles that lead to the products, and those were at most 0.5 eV lower.", "As a test of the program alone, VASP made r²SCAN+rVV10 single points on the same structures for 1099 steps of smaller fragments without spin. Its barriers differed from our DFT code's by a mean 0.004 eV (0.6% of their mean size), and by at most 0.03."], "outcome": "The top is a saddle that was converged on DFT's forces, with a negative curvature along its mode. DFT relaxations from its two sides gave the structures before and after it. Those could stop at 0.05 eV/Å, so either may be a shelf and no true minimum.", "top_above_the_reactants_eV": {"rev-vdW-DF2": 0.3, "r²SCAN+rVV10": 0.32, "optB88-vdW": 0.27, "RPBE": 0.13, "range": "0.19 eV, 75% of their mean size (0.05 eV without RPBE)"}, "reaction_energy_eV": {"rev-vdW-DF2": -0.12, "r²SCAN+rVV10": -0.28, "optB88-vdW": -0.17, "RPBE": -0.47, "range": "0.35 eV, 135% of their mean size (0.16 eV without RPBE)", "signs": "agree"}, "rates": {"about": "By transition-state theory, at kT/h over the highest in free energy of the top and the two sides, with no tunnelling, diffusion or count of equivalent paths. Where two fragments meet, a constant is per site, and is to be multiplied by both coverages. The adsorbate's atoms vibrate harmonically on a rigid slab, with imaginary modes and those under 50 cm⁻¹ raised to that, which understates the entropy of what is loosely bound.", "°C": [200, 300, 400], "forward": {"rev-vdW-DF2_zero_point_change_to_the_top_eV": 0.01, "rev-vdW-DF2_prefactor_over_the_top_at_300_°C_per_s": "5.9e+12", "log10_rate_constant_per_s": {"rev-vdW-DF2": [9.5, 10.1, 10.5], "r²SCAN+rVV10": [9.3, 9.9, 10.4], "optB88-vdW": [9.8, 10.3, 10.7], "RPBE": [11.3, 11.5, 11.7], "range": [2.0, 1.6, 1.3], "range_without_RPBE": [0.5, 0.4, 0.3]}}, "backward": {"rev-vdW-DF2_zero_point_change_to_the_top_eV": 0.0, "rev-vdW-DF2_prefactor_over_the_top_at_300_°C_per_s": "2.3e+11", "log10_rate_constant_per_s": {"rev-vdW-DF2": [6.8, 7.6, 8.1], "r²SCAN+rVV10": [4.9, 6.0, 6.8], "optB88-vdW": [6.6, 7.5, 8.0], "RPBE": [4.9, 6.0, 6.8], "range": [1.9, 1.6, 1.3], "range_without_RPBE": [1.9, 1.6, 1.3]}}}, "in_rev-vdW-DF2": {"apart": {"Ti(CH3)(Cp)*": "Ti to 4 Al and 1 Ti; C to 1 Al", "Ti(Cp)*": "Ti to 5 Al", "CH3*": "C to 1 Al"}, "along_the_path": {"before": {"eV_against_the_top_on_the_structures_mesh": -0.27, "parting_Ti1–C2_Å": 2.38, "bonded": "Ti to 5 Al; C to 1 Al"}, "top": {"eV_against_the_top_on_the_structures_mesh": 0.0, "parting_Ti1–C2_Å": 3.34, "bonded": "Ti to 5 Al; C to 1 Al"}, "after": {"eV_against_the_top_on_the_structures_mesh": -0.12, "parting_Ti1–C2_Å": 4.02, "bonded": "Ti to 5 Al; C to 1 Al"}}, "at_the_top": {"bonds_to_the_slab_Å": {"Ti1–Al(s)": [2.67, 2.79, 2.8, 2.83, 2.93], "C2–Al(s)": [2.06]}, "own_bonds_Å": {"Ti1–C6": 2.35, "Ti1–C8": 2.4, "C6–C8": 1.42, "Ti1–C10": 2.4, "C8–C10": 1.42, "Ti1–C12": 2.35, "C10–C12": 1.43, "Ti1–C14": 2.32, "C6–C14": 1.43, "C12–C14": 1.42}, "bader_charge_e": -0.14, "bader_charges_e": {"Ti1": 1.09, "C2": -0.67, "C6": -0.15, "C8": -0.13, "C10": -0.18, "C12": -0.15, "C14": -0.16}, "work_function_eV": {"clean": 4.3, "with_it": 4.04}, "largest_move_of_a_slab_atom_Å": 0.27, "wavenumbers_cm-1": "90i 55 68 78 107 116 139 179 203 296 311 368 414 557 587 589 631 767 773 795 818 823 865 876 995 998 1046 1053 1113 1120 1243 1349 1355 1388 1402 1413 1419 2904 2987 3034 3105 3134 3142 3148 3157", "structure_Å": "Ti1 0.00 0.00 1.37; C2 1.83 -2.65 2.23; H3 0.96 -2.86 2.86; H4 2.41 -3.59 2.16; H5 2.48 -1.91 2.73; C6 -0.88 -0.76 3.41; H7 -1.09 -1.81 3.57; C8 -1.80 0.21 2.94; H9 -2.82 0.02 2.63; C10 -1.14 1.47 2.88; H11 -1.60 2.42 2.65; C12 0.21 1.28 3.33; H13 0.96 2.06 3.44; C14 0.36 -0.10 3.66; H15 1.27 -0.56 4.02; Al(s) 0.08 -0.11 -1.30; Al(s) -1.26 2.07 -0.02; Al(s) 1.42 -2.30 0.25; Al(s) 1.40 2.04 0.08; Al(s) -1.28 -2.16 0.05"}}, "run_times": ["a search for a fragment's poses with the learned potential PET-MAD (99 atoms): 764 s on 16 vCPUs (AMD EPYC).", "a search for a step's saddles with the learned potential PET-MAD (99 atoms): 1,707 s on 16 vCPUs (AMD EPYC).", "rev-vdW-DF2 search for a saddle and its ends in our DFT code, with the learned potential PET-MAD choosing the steps, 2 runs (99 atoms): 1,196 to 1,944 s each on 16 vCPUs (AMD EPYC, Intel Xeon).", "rev-vdW-DF2 relaxation of a slab in our DFT code (84 atoms): 22 s on 16 vCPUs (AMD EPYC).", "rev-vdW-DF2 single point on a slab in our DFT code, with a search for lower electronic states, 3 runs (84 to 99 atoms): 16 to 361 s each on 16 vCPUs (AMD EPYC).", "r²SCAN+rVV10 single point on a slab in our DFT code, with a search for lower electronic states, 2 runs (84 to 99 atoms): 87 to 154 s each on 16 vCPUs (AMD EPYC).", "optB88-vdW single point on a slab in our DFT code, with a search for lower electronic states, 2 runs (84 to 99 atoms): 23 to 74 s each on 16 vCPUs (AMD EPYC, Intel Xeon).", "RPBE single point on a slab in our DFT code, with a search for lower electronic states, 2 runs (84 to 99 atoms): 21 to 33 s each on 16 vCPUs (AMD EPYC).", "searches for saddles and their ends with a learned potential, and not DFT (99 atoms): 41 s on one shared H100.", "rev-vdW-DF2 force constants of an adsorbate by finite differences in our DFT code, 3 runs (99 atoms): 580 to 707 s each on 16 vCPUs (AMD EPYC)."]}